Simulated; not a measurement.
{"property": "migration barrier, by several methods", "host": "ZrO2", "host_structure": "tetragonal", "defect": "interstitial H", "charge": 1, "unpaired_electrons": 0, "definition": "The highest point of the lowest path that was found on which the guest can travel without end in at least one direction, counted from the defect's lowest form (a form is a relaxed local minimum), at a fixed charge and spin. As for diffusion in equilibrium, the path needn't pass through that form, though a guest that starts there has to get out of it first. The guest may take a host atom's site while that atom stays beside it (within 3.3 Å for the lowest form, unless the path has a lower one, and about 4.7 Å on the way, or 0.3 Å more in the larger cell). It leaves out the energy to form the defect, and any trapping at others. That path is r²SCAN's, for travel in all three dimensions, to within about 0.05 eV. A rough first look in r²SCAN tried the charges +1 and −1. This one was taken as the lowest of those over part of the gap. It needn't be the stable one at a given Fermi level.", "in_every_method": "The structures are r²SCAN's, in fixed supercells on the host's r²SCAN lattice, and the other methods' values are at those. A method shares the doubts of those that it builds on. There is no zero-point, thermal or spin–orbit term, and the two functionals have no added dispersion term. The values are for supercells with no spin polarisation, and a state with opposite moments on two parts of the defect can be lower. A charged cell has a uniform background, and no correction, which would nearly cancel in a barrier.", "check_against_measurements": "The only measured barriers of interstitials in oxides were of H, Li and He in TiO₂, SnO₂ and In₂O₃. The methods agreed far better with each other than with those. The search can miss a lower form or path, which no later method would mend, and a measured barrier can include trapping or be along a harder direction.", "methods": [{"method": "r²SCAN", "program": "dft", "how": "Plane-wave PAW DFT, on the host's r²SCAN lattice, with the supercell fixed and all atoms free. Forms were relaxed from many starts and joined by climbing-image elastic bands, in r²SCAN at 420 eV, in 96 sites with one mean-value k-point. The search then went on from its low forms and hops in 216 sites with the Γ point. In all it took 67 relaxations and 49 bands in r²SCAN. r²SCAN's barrier is from single points on the deciding structures, at 520 eV with one mean-value k-point. Those runs were made earlier, and aren't among the times below.", "known_error": "It missed 5 measured barriers in oxides by 0.42 eV on average (at worst 1.16 too low).", "barrier_eV": 0.36}, {"method": "HSE06", "program": "dft", "how": "r²SCAN's value, plus the change from r²SCAN to HSE06 in self-consistent single points, in 96 sites at 520 eV with one mean-value k-point.", "known_error": "It missed 5 measured barriers in oxides by 0.44 eV on average (at worst 1.17 too low).", "barrier_eV": 0.37}, {"method": "RPA+ on r²SCAN's orbitals", "program": "dft", "how": "r²SCAN's value, plus the change from r²SCAN to exact exchange with random-phase correlation and a local short-range correction, evaluated once on r²SCAN's orbitals. That is for the whole cell of 96 sites at 500 eV, without the cores' correlation, at the one k-point (½, ½, 0).", "known_error": "It missed 5 measured barriers in oxides by 0.47 eV on average (at worst 1.16 too low). Another k-point moved its change by up to 0.24 eV in a test with a small gap, and by 0.03 or less in four others.", "barrier_eV": 0.37, "each_run_with_its_scf": ["24.8 minutes on 32 vCPUs, with 25 GiB", "30.1 minutes on 32 vCPUs, with 25 GiB"]}, {"method": "RPA+ on HSE06's orbitals", "program": "dft", "how": "HSE06's value, plus the change from HSE06 to exact exchange with random-phase correlation and a local short-range correction, evaluated once on HSE06's orbitals. That is for the whole cell of 96 sites at 500 eV, without the cores' correlation, at the one k-point (½, ½, 0).", "known_error": "It missed 5 measured barriers in oxides by 0.47 eV on average (at worst 1.16 too low). Other k-points moved its change by up to 0.05 eV in five hops in Si and Ge.", "barrier_eV": 0.36, "each_run_with_its_scf": ["39.5 minutes on 32 vCPUs, with 37 GiB", "34.4 minutes on 32 vCPUs, with 37 GiB"]}, {"method": "CCSD(T) embedded in RPA+", "program": "dft", "how": "The value in RPA+ on HSE06's orbitals, plus the change when coupled cluster with singles, doubles and perturbative triples replaces it for 56 electrons on and around 1 H, 4 O and 3 Zr, in the same cell and at the same k-point. It keeps about 8 to 11 virtual natural orbitals for each occupied one, with an MP2 correction for more. The rest of the crystal stays in RPA+.", "known_error": "It missed 5 measured barriers in oxides by 0.46 eV on average (at worst 1.13 too low). A larger region or more virtual orbitals moved it by up to 0.03 eV in five simple closed-shell hops.", "barrier_eV": 0.36, "each_run_with_its_scf_and_rpa": ["71.8 minutes on 32 vCPUs, with 38 GiB", "67.7 minutes on 32 vCPUs, with 38 GiB"]}], "warnings_in_those_runs": {"correlation_precision": "With these settings, the correlated method runs partly below double precision."}, "structures": {"about": "r²SCAN's places in the smaller cell, in Å, of the atoms near the change, at the minimum and then at the saddle, where like atoms are paired by nearness. The saddle needn't lie beside the minimum, so the arrows needn't show a single hop, and an atom's periodic image may be nearer to the guest than the place that is shown. A star marks CCSD(T)'s region.", "unit_cell_ang": [[3.601, 0.0, 0.0], [0.0, 3.601, 0.0], [0.0, 0.0, 5.227]], "supercell_ang": [[0.0, 0.0, 10.454], [7.202, 7.202, 5.227], [-7.202, 7.202, -5.227]], "atoms": ["H* 0.00 0.00 0.00 → 0.48 -0.29 -0.77", "O* 0.80 0.00 -0.55 → 1.40 -0.01 -0.60", "O* -0.63 -1.84 -1.40 → -0.43 -1.68 -1.36", "Zr* 1.32 1.95 0.30 → 1.28 1.94 0.29", "Zr* 1.32 -1.95 0.30 → 1.34 -1.97 0.36", "Zr* -0.61 0.00 -2.44 → -0.71 0.04 -2.60", "O* -0.54 -1.77 1.23 → -0.53 -1.81 1.25", "O* -0.54 1.78 1.23 → -0.54 1.79 1.24", "O 1.28 0.01 1.91 → 1.29 -0.03 1.92", "O -0.63 1.84 -1.40 → -0.46 1.75 -1.38", "Zr 3.15 0.00 -2.47 → 3.07 -0.01 -2.39", "O -2.34 0.00 -0.81 → -2.35 0.01 -0.90", "O 2.86 1.71 -1.32 → 3.02 1.80 -1.34", "O 2.86 -1.71 -1.32 → 3.04 -1.81 -1.32", "O 1.26 0.00 -3.28 → 1.24 0.00 -3.32", "Zr -0.54 0.00 2.87 → -0.54 0.00 2.84", "O -2.34 0.00 1.79 → -2.33 0.00 1.74", "Zr -2.34 -1.81 0.21 → -2.33 -1.76 0.22", "Zr -2.34 1.81 0.21 → -2.34 1.78 0.21", "O 3.10 1.83 1.29 → 3.08 1.83 1.29", "O 3.10 -1.82 1.29 → 3.12 -1.84 1.32"]}, "run_times": ["r²SCAN single point, in the DFT code, 2 runs (97 atoms): 10 s each on 16 vCPUs (AMD EPYC).", "HSE06 single point, in the DFT code, 2 runs (97 atoms): 59 to 60 s each on 16 vCPUs (AMD EPYC).", "RPA+ single point on r²SCAN's orbitals, in the DFT code, 2 runs (97 atoms): 1,486 to 1,811 s each on 32 vCPUs (AMD EPYC).", "RPA+ single point on HSE06's orbitals, in the DFT code, 2 runs (97 atoms): 2,065 to 2,372 s each on 32 vCPUs (AMD EPYC).", "CCSD(T) within RPA+ single point on HSE06's orbitals, in the DFT code, 2 runs (97 atoms): 4,064 to 4,310 s each on 32 vCPUs (AMD EPYC)."]}